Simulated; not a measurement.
{"material": "amorphous SiO₂/largely crystalline HfO₂ with an oxide layer of 75% Ca and 25% In", "family": "dipole layers between amorphous silica and largely crystalline hafnia", "design": {"dopant": "In", "codopant": "Ca", "share": 75}, "added_cations_1e14_per_cm2": {"Ca": 5.44, "In": 1.81}, "method": "Learned potentials made this structure. NEP89 quenched the two films, and PET-MAD relaxed them, and then, with every mass set to 25 u, melted the middle of the stack at 5000 K, held it at 3200 K for 4.5 ps, cooled it to 1400 K in 9 ps and then to 100 K, and relaxed it. r²SCAN at 500 eV (PAW, Γ point, dipole correction) then relaxed it for up to 12 steps, towards 0.12 eV/Å. Atoms tagged 0 stayed where the potentials put them, and those tagged 2 moved as one body. The undoped stacks' and crystalline oxides' values were calculated beforehand in the DFT code, with the same PAW files. A threshold shift is the vacuum step of a blank, which is the same stack with a layer of HfO₂, less this stack's.", "check_against_measurements": "This method missed its check: for six elements, differences between mean shifts were 0.32 V off, where 0.25 was allowed and predicting no change gives 0.44. That supports a large change's direction, and not its size. The other quantities are unchecked. No measured shift was compared for Ca. No measured shift was compared for In.", "limits": "There is no silicon channel, gate metal or fixed charge, and the layer was put at the interface by hand. The potentials have no explicit long-range electrostatics. PET-MAD's energies favour large dipoles more than r²SCAN's do, so it probably exaggerates differences between layers. The slab's free faces can set its gap. The melt's height is fixed by an assumed volume for each oxide, which the added thickness mostly repeats.", "note": "This is one small glass. Its step scatters from glass to glass by 0.6 to 1.2 V, depending on the layer, so only the mean of many is a prediction. A state's shares are as the DFT code divides it among the atoms, and another division would give other shares.", "zero_of_the_shifts": "The blank only adds HfO₂ to HfO₂, which should shift nothing, yet its vacuum step lies 0.26 ± 0.05 V from that of the stack with no layer, for an unknown cause. So the zero of these shifts is unsure by about that much, and those from the blank were mostly more negative than the measured ones.", "threshold_shift_of_all_cells_V": {"mean": -0.703, "standard_error": 0.071, "cells": 127, "mean_from_the_stack_with_no_layer": -0.442}, "r2SCAN": {"vacuum_step_hafnia_less_silica_eV": -0.646, "slab_gap_eV": 3.693, "highest_filled_state_shares": {"O": 0.93, "Si": 0.0, "Hf": 0.04, "Ca": 0.02, "In": 0.01}, "lowest_empty_state_shares": {"O": 0.57, "Si": 0.02, "Hf": 0.18, "Ca": 0.02, "In": 0.21}, "threshold_shift_V": -1.176, "largest_force_left_eV_per_angstrom": 0.076, "dopants": {"Ca": {"effective_coordination_number": 5.33, "oxygen_bond_angstrom": 2.375, "share_of_its_oxygens_on_Si": 0.45, "share_of_its_oxygens_on_Hf": 0.71}, "In": {"effective_coordination_number": 4.72, "oxygen_bond_angstrom": 2.107, "share_of_its_oxygens_on_Si": 0.1, "share_of_its_oxygens_on_Hf": 0.9}}, "Si_O_Si_bridges": 43, "oxygens_on_one_Si": 11, "O_O_bonds": 0}, "structure_from_the_learned_potentials": {"cell_angstrom": [10.5, 10.5, 29.0], "elements": "O O Si O O O O O O Si Si Si Si O O Si O Si O O O Si Si O O Si O O Si O O O O Si O Si Si O O Si O O O O O O O O Si O O O Si O O O O Si Si Si Si O Si Si O O O O O Si O O Hf O O Hf O Hf Hf O O O Hf Hf O O Hf O Hf O Hf O O O Hf O Hf O O O O O Hf O O O O O O O O O O O O O O O O Hf O O Hf Hf O O O Hf O O Hf Hf O O O Hf O O Hf Hf O Hf Hf Hf Ca Ca O O In O O Ca O Ca Ca O In O O O Ca", "tags": "11001001010010001110111011101010100111100110100101100101011000010011101021212121212121112222221211111221222211121111211111121122221122221221212211111111111111111", "positions_angstrom": [[10.454, 3.075, 12.527], [4.34, 8.411, 10.07], [0.344, 5.976, 6.364], [9.718, 9.804, 5.553], [4.145, 3.855, 10.602], [4.152, 6.838, 8.051], [7.251, 0.693, 5.437], [8.68, 4.591, 11.447], [0.529, 8.757, 7.671], [4.188, 0.897, 11.582], [0.458, 9.596, 9.043], [3.5, 6.407, 6.624], [2.294, 4.853, 13.982], [6.832, 5.11, 6.914], [0.654, 3.058, 8.096], [5.507, 4.121, 6.782], [6.966, 10.451, 9.876], [9.111, 8.897, 11.528], [7.844, 5.712, 9.262], [6.113, 8.684, 8.057], [1.742, 2.632, 10.384], [5.147, 2.792, 9.708], [7.831, 5.895, 10.885], [4.323, 5.068, 6.167], [10.028, 8.762, 12.853], [2.958, 8.764, 10.884], [2.414, 4.531, 12.336], [5.189, 3.599, 8.29], [0.557, 2.13, 9.39], [5.562, 2.706, 5.91], [3.81, 5.142, 14.434], [8.28, 10.356, 7.64], [5.684, 0.685, 12.127], [6.818, 10.139, 8.323], [4.544, 0.043, 5.521], [0.146, 2.747, 14.093], [2.824, 3.248, 11.408], [3.24, 10.108, 11.758], [9.738, 9.305, 10.073], [5.759, 1.071, 6.074], [3.595, 9.379, 7.671], [2.72, 7.595, 11.93], [6.568, 2.4, 10.334], [9.48, 6.137, 7.294], [4.241, 1.418, 10.011], [8.721, 3.647, 7.644], [3.735, 7.748, 5.662], [1.769, 9.092, 9.869], [0.486, 8.895, 6.037], [9.665, 2.378, 10.164], [8.55, 7.325, 11.359], [1.92, 6.02, 6.842], [4.563, 8.34, 8.475], [8.104, 1.929, 12.165], [1.916, 9.595, 5.592], [6.43, 5.958, 11.618], [0.292, 7.362, 5.468], [10.215, 9.782, 17.224], [7.086, 0.885, 11.249], [8.717, 0.44, 6.169], [3.476, 9.358, 6.043], [0.119, 4.393, 5.885], [10.071, 3.192, 6.879], [9.14, 3.041, 11.558], [9.642, 1.796, 6.167], [0.574, 0.648, 8.667], [8.698, 9.642, 17.883], [0.529, 1.201, 14.363], [3.359, 2.066, 12.39], [8.234, 5.179, 7.781], [7.987, 10.008, 12.005], [5.866, 0.78, 7.67], [6.617, 5.916, 22.036], [9.049, 4.259, 17.636], [4.868, 7.03, 21.746], [8.24, 4.511, 15.911], [6.616, 4.544, 23.509], [5.411, 3.746, 19.53], [1.37, 3.253, 23.137], [4.176, 2.123, 15.325], [3.119, 4.544, 23.507], [8.11, 7.039, 18.299], [8.368, 8.503, 23.132], [2.424, 1.307, 15.396], [1.371, 9.758, 21.55], [3.035, 10.063, 14.856], [8.328, 5.208, 19.262], [7.503, 1.318, 16.29], [3.117, 5.916, 22.034], [3.117, 9.794, 23.508], [10.118, 0.67, 22.032], [10.118, 4.546, 23.509], [3.118, 2.103, 23.563], [6.618, 7.353, 23.561], [1.426, 1.043, 18.88], [1.369, 4.508, 21.553], [0.586, 6.893, 16.115], [6.333, 3.745, 16.122], [4.613, 4.83, 18.122], [6.264, 8.612, 19.017], [0.97, 9.332, 18.179], [8.366, 4.508, 21.554], [8.368, 3.252, 23.136], [9.29, 3.184, 14.824], [10.118, 2.105, 23.561], [3.117, 7.352, 23.559], [4.868, 1.781, 21.746], [10.118, 7.356, 23.56], [6.936, 6.265, 15.769], [5.104, 1.965, 18.541], [9.428, 6.042, 15.35], [8.366, 9.758, 21.548], [10.134, 5.524, 19.996], [10.194, 0.816, 19.891], [7.277, 3.397, 19.246], [3.152, 0.664, 19.944], [8.367, 7.032, 21.745], [2.798, 6.179, 19.96], [6.452, 5.679, 19.987], [6.876, 8.097, 16.872], [3.374, 8.745, 18.815], [6.818, 0.403, 19.929], [5.67, 1.826, 16.58], [6.618, 0.667, 22.036], [4.896, 7.533, 16.774], [1.082, 6.511, 18.006], [10.117, 9.796, 23.502], [1.369, 8.503, 23.133], [4.868, 9.754, 21.551], [1.369, 1.784, 21.746], [8.235, 8.854, 19.656], [1.438, 7.888, 19.555], [4.869, 4.506, 21.551], [6.619, 2.103, 23.562], [6.618, 9.794, 23.508], [4.868, 8.5, 23.135], [1.592, 2.939, 18.532], [8.368, 1.784, 21.745], [3.118, 0.667, 22.037], [3.456, 9.118, 16.733], [1.368, 7.033, 21.744], [4.994, 10.386, 19.235], [10.117, 5.918, 22.037], [4.869, 3.252, 23.134], [8.545, 1.638, 18.437], [8.246, 7.354, 13.927], [2.331, 7.782, 15.829], [7.497, 8.95, 15.248], [1.411, 4.727, 19.298], [2.672, 0.571, 17.213], [1.302, 6.056, 14.309], [8.52, 0.35, 14.466], [10.062, 8.18, 20.03], [1.677, 8.624, 13.668], [4.746, 6.948, 19.135], [10.284, 8.78, 15.936], [4.992, 5.408, 16.104], [10.484, 0.866, 17.119], [5.266, 10.183, 17.159], [1.583, 3.462, 14.619], [4.315, 5.99, 11.656]]}, "structure_after_r2SCAN": {"cell_angstrom": [10.5, 10.5, 29.0], "elements": "O O Si O O O O O O Si Si Si Si O O Si O Si O O O Si Si O O Si O O Si O O O O Si O Si Si O O Si O O O O O O O O Si O O O Si O O O O Si Si Si Si O Si Si O O O O O Si O O Hf O O Hf O Hf Hf O O O Hf Hf O O Hf O Hf O Hf O O O Hf O Hf O O O O O Hf O O O O O O O O O O O O O O O O Hf O O Hf Hf O O O Hf O O Hf Hf O O O Hf O O Hf Hf O Hf Hf Hf Ca Ca O O In O O Ca O Ca Ca O In O O O Ca", "tags": "11001001010010001110111011101010100111100110100101100101011000010011101021212121212121112222221211111221222211121111211111121122221122221221212211111111111111111", "positions_angstrom": [[10.432, 3.053, 12.437], [4.366, 8.456, 10.057], [0.344, 5.976, 6.364], [9.718, 9.804, 5.553], [4.145, 3.838, 10.597], [4.152, 6.838, 8.051], [7.251, 0.693, 5.437], [8.659, 4.57, 11.392], [0.529, 8.757, 7.671], [4.17, 0.867, 11.548], [0.458, 9.596, 9.043], [3.5, 6.407, 6.624], [2.135, 4.725, 13.847], [6.832, 5.11, 6.914], [0.654, 3.058, 8.096], [5.507, 4.121, 6.782], [6.953, 10.448, 9.866], [9.058, 8.873, 11.476], [7.766, 5.685, 9.246], [6.113, 8.684, 8.057], [1.741, 2.56, 10.333], [5.136, 2.78, 9.696], [7.8, 5.871, 10.862], [4.323, 5.068, 6.167], [9.929, 8.684, 12.813], [2.972, 8.728, 10.866], [2.292, 4.464, 12.211], [5.189, 3.599, 8.29], [0.534, 2.115, 9.369], [5.562, 2.706, 5.91], [3.674, 5.048, 14.242], [8.28, 10.356, 7.64], [5.662, 0.67, 12.111], [6.818, 10.139, 8.323], [4.544, 0.043, 5.521], [0.069, 2.607, 13.976], [2.807, 3.196, 11.341], [3.231, 10.079, 11.727], [9.72, 9.332, 10.054], [5.759, 1.071, 6.074], [3.595, 9.379, 7.671], [2.77, 7.517, 11.876], [6.554, 2.394, 10.325], [9.48, 6.137, 7.294], [4.238, 1.401, 9.979], [8.721, 3.647, 7.644], [3.735, 7.748, 5.662], [1.75, 9.045, 9.876], [0.486, 8.895, 6.037], [9.625, 2.366, 10.098], [8.513, 7.316, 11.216], [1.92, 6.02, 6.842], [4.563, 8.34, 8.475], [8.094, 1.902, 12.111], [1.916, 9.595, 5.592], [6.48, 5.954, 11.762], [0.292, 7.362, 5.468], [10.074, 9.569, 17.05], [7.061, 0.874, 11.235], [8.717, 0.44, 6.169], [3.476, 9.358, 6.043], [0.119, 4.393, 5.885], [10.071, 3.192, 6.879], [9.107, 3.018, 11.494], [9.642, 1.796, 6.167], [0.574, 0.648, 8.667], [8.553, 9.43, 17.688], [0.462, 1.058, 14.166], [3.338, 2.039, 12.344], [8.234, 5.179, 7.781], [7.943, 9.978, 11.974], [5.866, 0.78, 7.67], [6.466, 5.657, 21.81], [8.908, 4.081, 17.402], [4.717, 6.77, 21.519], [8.084, 4.307, 15.692], [6.464, 4.284, 23.282], [5.276, 3.482, 19.313], [1.218, 2.993, 22.91], [4.048, 1.875, 15.119], [2.968, 4.284, 23.281], [7.953, 6.814, 18.071], [8.217, 8.243, 22.906], [2.298, 1.078, 15.251], [1.219, 9.498, 21.324], [2.874, 9.826, 14.709], [8.177, 4.985, 19.037], [7.39, 1.064, 16.077], [2.966, 5.657, 21.808], [2.966, 9.534, 23.282], [9.967, 0.41, 21.806], [9.967, 4.286, 23.283], [2.967, 1.843, 23.337], [6.467, 7.093, 23.335], [1.295, 0.81, 18.702], [1.218, 4.248, 21.327], [0.362, 6.686, 15.937], [6.189, 3.506, 15.935], [4.431, 4.56, 17.93], [6.103, 8.362, 18.815], [0.816, 9.114, 18.007], [8.215, 4.248, 21.328], [8.217, 2.993, 22.91], [9.194, 2.975, 14.697], [9.967, 1.845, 23.334], [2.966, 7.093, 23.333], [4.717, 1.522, 21.52], [9.967, 7.096, 23.334], [6.744, 6.047, 15.553], [4.984, 1.708, 18.305], [9.23, 5.854, 15.11], [8.215, 9.498, 21.322], [9.983, 5.27, 19.774], [10.037, 0.576, 19.669], [7.141, 3.163, 18.998], [3.019, 0.443, 19.733], [8.216, 6.772, 21.519], [2.642, 5.926, 19.737], [6.296, 5.424, 19.757], [6.689, 7.894, 16.673], [3.214, 8.506, 18.631], [6.68, 0.155, 19.702], [5.561, 1.561, 16.348], [6.466, 0.407, 21.81], [4.718, 7.278, 16.59], [0.894, 6.27, 17.802], [9.966, 9.536, 23.276], [1.218, 8.243, 22.906], [4.716, 9.495, 21.325], [1.218, 1.525, 21.52], [8.073, 8.617, 19.444], [1.276, 7.639, 19.364], [4.718, 4.246, 21.325], [6.468, 1.843, 23.336], [6.467, 9.534, 23.281], [4.717, 8.241, 22.909], [1.444, 2.696, 18.287], [8.216, 1.524, 21.519], [2.966, 0.407, 21.811], [3.297, 8.864, 16.555], [1.216, 6.773, 21.518], [4.852, 10.146, 19.015], [9.966, 5.658, 21.811], [4.718, 2.992, 22.908], [8.4, 1.406, 18.212], [7.951, 7.112, 13.7], [2.132, 7.544, 15.7], [7.324, 8.716, 15.051], [1.257, 4.49, 19.053], [2.555, 0.33, 17.058], [1.116, 5.912, 14.12], [8.545, 0.055, 14.353], [9.896, 7.928, 19.807], [1.533, 8.376, 13.569], [4.59, 6.698, 18.939], [10.119, 8.589, 15.752], [4.847, 5.159, 15.948], [10.356, 0.646, 16.897], [5.145, 9.903, 16.937], [1.485, 3.342, 14.534], [4.322, 5.863, 11.926]]}, "run_times": ["melt and quench of 2 cells with the learned potential PET-MAD, 64 runs (161 atoms): 2,178 to 7,550 s each on 4 vCPUs (AMD EPYC, Intel Xeon).", "r²SCAN relaxation, 127 runs (161 atoms): 115 to 838 s each on 16 vCPUs (AMD EPYC, Intel Xeon).", "HSE06 single point, 4 runs (161 atoms): 594 to 730 s each on 16 vCPUs (AMD EPYC)."]}